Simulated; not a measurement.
{"formula": "YNiPb", "space_group": "Pnma", "property": "surface energy and work function", "of": {"face": "(1 0 1)", "termination": "Y, with YNiPb at 0.13 Å beneath it as cut"}, "method": {"name": "r²SCAN on a slab", "program": "dft", "known_error": "In our r²SCAN tests, work functions were 0.2 eV too low on average and up to 0.7 (37 faces of 16 crystals), and five elements' mean surface energies within 21% of measurement; compounds' are untested."}, "notes": ["The slab has no spin, so any moment that Ni would take up at the face is left out.", "The surface stress is rough: in our test on one face of a metal, it went from 0.8 to 1.9 N/m with the mesh and the thickness.", "The cut breaks 12.5 Y–Ni (3.03 to 3.31 Å), 12.5 Y–Pb (3.23 Å), 4.2 Ni–Pb (2.66 Å) and 4.2 Y–Y (3.67 Å) bonds per nm², for the two new faces together.", "The slab is bare and stoichiometric. A learned potential (PET-OMat) chose its cut and starting positions, from which r²SCAN relaxed it. A reconstruction may have been missed, and no other thickness was tried.", "The values leave out spin–orbit coupling."], "caution": "The crystal's structure or ground state is in some doubt; see the notes after the results.", "structure": {"cell": {"a": 7.201, "b": 4.528, "c": 7.762}, "sites": [["Y", "4c", 0.0123, 0.25, 0.2052], ["Ni", "4c", 0.2966, 0.25, 0.9172], ["Pb", "4c", 0.1934, 0.25, 0.588]], "relaxed_in": "r²SCAN", "starting_structure": "a calculated one from the Open Quantum Materials Database", "slab": {"atoms": 24, "thickness_A": 10.6, "surface_cell": {"a": 4.53, "b": 10.59, "gamma": 90.0}}}, "values": {"surface_energy_J_per_m2": 1.03, "work_function_eV": 3.27, "tensile_surface_stress_averaged_over_directions_N_per_m": 0.3, "outer_atoms_move_out_from_slab_middle_A": {"Y": -0.21}}, "ground_state": {"method": "r²SCAN", "program": "dft", "energy_above_hull_meV_per_atom": 0, "magnetic_order": "none"}, "notes_on_the_results": {"notes": ["The remaining notes are on the crystal's structure and ground state.", "Learned potentials relaxed some other structures of this formula and put them higher, and DFT didn't calculate them, so one may still be lower."]}, "run_times": {"this_property": ["The learned potential PET-OMat, first guess at the structure, which DFT may not use (12 atoms): 9 s on 4 vCPUs (AMD EPYC).", "The learned potential PET-OMat, screening and relaxations of candidate slabs, 3 runs (at most 112 atoms): from 52 s (1 face) to 5.0 min (13 faces) on 16 vCPUs (AMD EPYC), summing to 6.8 min.", "r²SCAN relaxation in a fixed cell, 3 runs (24 atoms, cell with vacuum): from 30 s (32 k-points, 5 steps) to 45 s (40 k-points, 6 steps) on 16 vCPUs, summing to 1.8 min.", "r²SCAN single point, 6 runs: from 16 s (12 atoms, 756 k-points) to 50 s (24 atoms, 96 k-points, cell with vacuum) on 16 vCPUs (AMD EPYC), summing to 2.7 min.", "Together these used 3.0 vCPU-hours.", "These runs were for 3 cuts of its faces together."]}}